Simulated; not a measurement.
{"formula": "Y4CoAg3", "space_group": "P4/mmm", "property": "relaxed structure and formation energy", "method": {"name": "r²SCAN", "program": "dft", "known_error": "On magnetic metals in our tests, it missed measured formation enthalpies by 0.08 eV per atom and volumes by 2% on average. Its competing phases and elements may have used any of our builds. Put on one zero, their energies agreed within 0.13 meV per atom in nine of ten, but about one magnetic run in fifty ended in another state."}, "notes": ["A learned potential took the relaxation's first steps, and DFT finished it. No distortion of lower symmetry was looked for, except any that an order of spins or orbitals brings, so the crystal may be unstable against one.", "The hull is built from a list of measured and predicted phases of these elements, in the same method. Most of those were relaxed by a learned potential and then loosely by DFT, which in a few left the potential's cell as it was.", "In our tests the cohesive energies of 22 transition metals missed by 0.4 eV per atom on average, and a compound carries its elements' errors in proportion.", "The states at the Fermi level are averaged over about 0.1 eV.", "A label such as Y1 counts that element's sites, in the structure's order.", "The formation energy is relative to hcp Y (ferromagnetic in r²SCAN, unlike the real metal; the moments lower that metal by about 40 meV per Y atom), ferromagnetic fcc Co (lower in r²SCAN than its usual form) and fcc Ag.", "Our list of phases has no other structure of this formula, so none was compared.", "r²SCAN puts the magnetic metals Cr, Fe and Co too low in energy beside many of their compounds, so one that has been made can seem unstable, most of all where that element is among its competing phases. In our tests, the formation energies of CoSb, Co₂P, Zr₂Co, HfCo₂, FeGe, FeSi and Cr₃Si lay about 0.1 to 0.2 eV per atom above measured ones, but those of Pt's alloys with Cr or Fe (CrPt₃, FePt, FePt₃ and Fe₃Pt) lay about as far below.", "r²SCAN can give a metal moments that are too large, or that the real one lacks, and can choose the wrong order."], "caution": "Some of these results are doubtful; see the notes after them.", "structure": {"cell": {"a": 3.551, "c": 14.456}, "sites": [["Y", "2g", 0, 0, 0.1127], ["Y", "2g", 0, 0, 0.3722], ["Co", "1c", 0.5, 0.5, 0], ["Ag", "1d", 0.5, 0.5, 0.5], ["Ag", "2h", 0.5, 0.5, 0.2434]], "relaxed_in": "r²SCAN", "before_relaxation": {"source": "a calculated one from the Alexandria database", "space_group": "P4/mmm", "cell": {"a": 3.545, "c": 14.586}, "sites": [["Y", "2g", 0, 0, 0.1113], ["Y", "2g", 0, 0, 0.371], ["Co", "1c", 0.5, 0.5, 0], ["Ag", "1d", 0.5, 0.5, 0.5], ["Ag", "2h", 0.5, 0.5, 0.243]]}}, "values": {"formation_energy_eV_per_atom": -0.267, "energy_above_hull_meV_per_atom": 5, "cohesive_energy_eV_per_atom": 3.99, "band_gap_eV": 0.0, "states_at_fermi_level_per_eV_per_atom": 0.66, "unenhanced_sommerfeld_coefficient_mJ_per_K2_per_mol_of_atoms": 1.56, "density_g_per_cm3": 6.73, "volume_Å3_per_atom": 22.78, "magnetic_order": "ferromagnetic", "kind_of_order_is_decided_in_this_method": false, "net_moment_μB_per_formula_unit": 0.92, "dimensions_of_bonding": 3, "is_polar": false, "nearest_neighbours_Å": {"Y–Co": 2.99, "Y–Ag": 3.12}, "neighbours": {"Y1": "4 Co at 2.99 Å, 4 Ag at 3.14 Å and 5 Y (1 at 3.26 and 4 at 3.55 Å)", "Y2": "8 Ag (4 at 3.12 and 4 at 3.13 Å) and 6 Y (4 at 3.55, 1 at 3.70 and 1 at 3.75 Å)", "Co": "8 Y at 2.99 Å and 2 Ag at 3.52 Å", "Ag1": "8 Y at 3.12 Å and 4 Ag at 3.55 Å", "Ag2": "8 Y (4 at 3.13 and 4 at 3.14 Å), 1 Co at 3.52 Å and 4 Ag at 3.55 Å"}, "shortest_distances_of_other_pairs_Å": {"Co–Co": 3.55}, "lowest_mixture_of_other_formulas": [{"formula": "YAg", "space_group": "Pm-3m", "share_of_atoms": 0.75, "formation_energy_eV_per_atom": -0.323, "structure_is_from": "the Materials Project"}, {"formula": "YCo", "space_group": "R-3m", "share_of_atoms": 0.25, "formation_energy_eV_per_atom": -0.116, "structure_is_from": "the Materials Project"}], "energy_above_that_mixture_meV_per_atom": 5}, "notes_on_the_results": {"notes": ["The magnetic order is undecided, since the lowest states are too close to rank with confidence."]}, "run_times": {"relaxation_and_ground_state": ["The learned potential PET-OMat, first guess at the structure, which DFT may not use (8 atoms): 10 s on 4 vCPUs (AMD EPYC).", "r²SCAN single point, 4 runs (8 atoms): from 9 s (50 k-points, spin-polarised) to 29 s (484 k-points, spin-polarised) on 4 vCPUs (AMD EPYC), summing to 67 s.", "r²SCAN single point, 8 runs (spin-polarised): from 10 s (16 atoms, 128 k-points, light settings) to 40 s (32 atoms, 64 k-points, light settings) on 16 vCPUs (AMD EPYC), summing to 2.9 min.", "r²SCAN relaxation (8 atoms, 256 k-points, spin-polarised, 5 steps): 17 s on 16 vCPUs (AMD EPYC).", "r²SCAN single point with band energies (8 atoms, 484 k-points, bands at 141 k-points, spin-polarised): 17 s on 16 vCPUs (AMD EPYC).", "Together these used 60 vCPU-minutes."]}}